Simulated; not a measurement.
{"formula": "SrCa2LaPt", "space_group": "P4/mmm", "property": "relaxed structure and formation energy", "method": {"name": "r²SCAN", "program": "our DFT code", "known_error": "On alloys and other crystals with few anions or none in our tests, it missed measured formation enthalpies by 0.05 eV per atom and volumes by 1.5% on average. Its competing phases and elements may have used any of our builds. Put on one zero, their energies agreed within 0.13 meV per atom in nine of ten, but about one magnetic run in fifty ended in another state."}, "notes": ["A learned potential took the relaxation's first steps, and DFT finished it. No distortion of lower symmetry was looked for, except any that an order of spins or orbitals brings, so the crystal may be unstable against one.", "The values with spin–orbit coupling rest on a further run, with no atom moved. All the others leave it out. In our tests on six compounds, our DFT code and VASP differed by 0.01 eV per atom on average in the coupling's effect on the formation energy.", "The hull is built from a list of measured and predicted phases of these elements, in the same method. Most of those were relaxed by a learned potential and then loosely by DFT, which in a few left the potential's cell as it was.", "In our tests the cohesive energies of 22 transition metals missed by 0.4 eV per atom on average, and a compound carries its elements' errors in proportion.", "The states at the Fermi level are averaged over about 0.1 eV.", "Our list of phases has no other structure of this formula, so none was compared."], "structure": {"cell": {"a": 5.842, "c": 5.613}, "sites": [["Sr", "1a", 0, 0, 0], ["Ca", "2e", 0, 0.5, 0.5], ["La", "1c", 0.5, 0.5, 0], ["Pt", "1d", 0.5, 0.5, 0.5]], "relaxed_in": "r²SCAN", "before_relaxation": {"source": "a calculated one from the Alexandria database", "space_group": "P4/mmm", "cell": {"a": 5.831, "c": 5.631}, "sites": [["Sr", "1a", 0, 0, 0], ["Ca", "2e", 0, 0.5, 0.5], ["La", "1c", 0.5, 0.5, 0], ["Pt", "1d", 0.5, 0.5, 0.5]]}}, "values": {"formation_energy_eV_per_atom": -0.511, "energy_above_hull_meV_per_atom": 32, "cohesive_energy_eV_per_atom": 3.63, "band_gap_eV": 0.0, "states_at_fermi_level_per_eV_per_atom": 0.56, "unenhanced_sommerfeld_coefficient_mJ_per_K2_per_mol_of_atoms": 1.32, "density_g_per_cm3": 4.35, "volume_Å3_per_atom": 38.31, "magnetic_order": "none", "formation_energy_with_spin_orbit_eV_per_atom": -0.492, "band_gap_with_spin_orbit_eV": 0.0, "states_at_fermi_level_with_spin_orbit_per_eV_per_atom": 0.57, "dimensions_of_bonding": 3, "is_polar": false, "nearest_neighbours_Å": {"La–Pt": 2.81, "Ca–Pt": 2.92, "Sr–Ca": 4.05}, "neighbours": {"Sr": "8 Ca at 4.05 Å and 4 La at 4.13 Å [cuboctahedron]", "Ca": "2 Pt at 2.92 Å (180° apart), 4 Sr at 4.05 Å and 4 La at 4.05 Å", "La": "2 Pt at 2.81 Å (180° apart), 8 Ca at 4.05 Å and 4 Sr at 4.13 Å", "Pt": "2 La at 2.81 Å and 4 Ca at 2.92 Å"}, "lowest_mixture_of_other_formulas": [{"formula": "Ca4LaPt2", "space_group": "C2/c", "share_of_atoms": 0.509, "formation_energy_eV_per_atom": -0.759, "structure_is_from": "our own calculations"}, {"formula": "Sr2Ca", "space_group": "P-3m1", "share_of_atoms": 0.3, "formation_energy_eV_per_atom": -0.01, "structure_is_from": "our own calculations"}, {"formula": "La7Pt3", "space_group": "P6_3mc", "share_of_atoms": 0.182, "formation_energy_eV_per_atom": -0.844, "structure_is_from": "the Materials Project"}, {"formula": "Ca", "share_of_atoms": 0.009}], "energy_above_that_mixture_meV_per_atom": 32}, "notes_on_the_results": {"notes": ["The formation energy is relative to fcc Sr (ferromagnetic in r²SCAN, unlike the real metal; the moments lower that metal by about 8 meV per Sr atom), fcc Ca, double hcp La and fcc Pt.", "No lower state came from starting with parallel spins."]}, "run_times": {"relaxation_and_ground_state": ["The learned potential PET-MAD, first guess at the structure, which DFT may not use (5 atoms): 15 s on 4 vCPUs (AMD EPYC).", "Our DFT code, r²SCAN single point, 4 runs (5 atoms): from 7 s (180 k-points, light settings) to 18 s (180 k-points, spin-polarised, light settings) on 4 vCPUs (AMD EPYC), summing to 50 s.", "Our DFT code, r²SCAN relaxation, 2 runs (5 atoms, 5 steps): 16 s (200 k-points) and 23 s (432 k-points) on 4 vCPUs (AMD EPYC).", "Our DFT code, r²SCAN single point with band energies (5 atoms, 250 k-points, bands at 115 k-points): 8 s on 4 vCPUs (AMD EPYC).", "Our DFT code, r²SCAN single point with density of states (5 atoms, 5×5×5 k-mesh, 10×10×10 k-mesh for the density of states): 13 s on 4 vCPUs (AMD EPYC).", "Our DFT code, r²SCAN+SOC single point with density of states (5 atoms, 5×5×5 k-mesh, 10×10×10 k-mesh for the density of states): 14 s on 16 vCPUs (AMD EPYC).", "Together these used 12 vCPU-minutes."]}}